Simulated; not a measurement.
{"formula": "C12H28N4O2P2", "space_group": "P-1", "property": "band gap", "method": {"name": "HSE06, without phonons or spin–orbit coupling, but for the values that name the coupling", "program": "dft", "known_error": "In our tests on crystals of molecules or rare-gas atoms, HSE06's gap was 2 to 4.6 eV narrower than our G₀W₀'s and 3.8 narrower than one measured band gap, though 0.3 above one edge of absorption."}, "notes": ["Coordinates of k are in the reciprocal axes of the conventional cell."], "structure": {"cell": {"a": 6.137, "b": 8.088, "c": 8.578, "alpha": 74.47, "beta": 84.43, "gamma": 82.7}, "sites": [["C", "2i", 0.0559, 0.412, 0.0285], ["C", "2i", 0.0924, 0.9687, 0.2877], ["C", "2i", 0.131, 0.3125, 0.9281], ["C", "2i", 0.2689, 0.3846, 0.4778], ["C", "2i", 0.3853, 0.5429, 0.2042], ["C", "2i", 0.4461, 0.0876, 0.2502], ["H", "2i", 0.083, 0.998, 0.6884], ["H", "2i", 0.118, 0.9244, 0.176], ["H", "2i", 0.1136, 0.3571, 0.7986], ["H", "2i", 0.1507, 0.8632, 0.3893], ["H", "2i", 0.1447, 0.3033, 0.5458], ["H", "2i", 0.2115, 0.1836, 0.9741], ["H", "2i", 0.2581, 0.4994, 0.5235], ["H", "2i", 0.3499, 0.5733, 0.0771], ["H", "2i", 0.375, 0.6643, 0.2396], ["H", "2i", 0.4328, 0.3134, 0.4972], ["H", "2i", 0.4963, 0.0529, 0.1352], ["H", "2i", 0.4468, 0.5204, 0.7812], ["H", "2i", 0.5084, -0.0198, 0.3488], ["H", "2i", 0.5262, 0.2001, 0.2509], ["P", "2i", 0.0739, 0.3139, 0.2445], ["O", "2i", 0.1499, 0.6994, 0.6725], ["N", "2i", 0.2088, 0.1182, 0.2745], ["N", "2i", 0.2268, 0.4344, 0.306]], "relaxed_in": "r²SCAN+rVV10", "starting_structure": "a measured one from the Crystallography Open Database"}, "values": {"band_gap_eV": 4.02, "gap_type": "indirect", "valence_top_at": "zone-boundary point k = (0.5, 0, 0.5)", "conduction_bottom_at": "zone-boundary point k = (0, 0.5, 0)", "least_direct_gap_eV": 4.14, "least_direct_gap_at": "zone-boundary point k = (0.5, 0, 0.5)", "band_gap_with_spin_orbit_eV": 4.02}, "ground_state": {"method": "r²SCAN+rVV10", "program": "dft", "energy_above_hull_meV_per_atom": 160, "band_gap_eV": 2.92, "magnetic_order": "none"}, "notes_on_the_results": {"notes": ["Spin–orbit coupling doesn't change the gap in r²SCAN on this structure, and so is taken not to change HSE06's.", "The remaining notes are on the crystal's structure and ground state.", "Its volume ends 8% smaller than in the measured structure from which it began. The calculation leaves out thermal and zero-point expansion."]}, "run_times": {"this_property": ["HSE06 single point with band energies (48 atoms, 24 k-points, bands at 5 k-points): 24 s on 16 vCPUs (AMD EPYC).", "r²SCAN single point, 2 runs (48 atoms): 6 s (24 k-points) and 11 s (96 k-points) on 16 vCPUs (AMD EPYC).", "r²SCAN single point with band energies, 3 runs (48 atoms, 24 k-points): from 10 s (bands at 45 k-points) to 15 s (bands at 117 k-points) on 16 vCPUs (AMD EPYC), summing to 38 s.", "r²SCAN+SOC single point with band energies (48 atoms, 24 k-points, with a search for the band edges over many further k-points): 19 s on 16 vCPUs (AMD EPYC).", "Together these used 26 vCPU-minutes.", "Of these, the runs added for a study of the band edges with spin–orbit coupling (methods run: r²SCAN, r²SCAN+SOC) used 20 vCPU-minutes.", "A calculation may also rest on runs that weren't added for it."]}}